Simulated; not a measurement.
{"formula": "Ru3Al2Si3", "space_group": "P-1", "property": "doping limits", "method": {"name": "r²SCAN supercells of the charged native defects, at one k-point, corrected for their size, and set against HSE06's band edges", "program": "VASP 6.6.1, with our DFT code for the band edges and the permittivity, and pydefect 0.10.1 for the correction", "known_error": "Where two crystals' limits differed by 0.75 eV or more, the one with the lower value had reached the higher measured carrier density in 26 of 26 p-type pairs, mostly against three oxides, and 36 of 47 n-type ones, and in wide gaps the limits can be too hopeful by 0.7 eV or more."}, "notes": ["A limit is the Fermi level at which the first of these native defects costs nothing, and says nothing of whether a dopant dissolves or is shallow.", "The remaining notes are on the crystal's structure and ground state.", "In an intermetallic compound, boride, carbide or silicide of a transition metal, the gap in r²SCAN can be too wide as well as too narrow."], "structure": {"cell": {"a": 4.756, "b": 6.635, "c": 7.817, "alpha": 102.7, "beta": 106.35, "gamma": 100.59}, "sites": [["Ru", "2i", 0.0399, 0.2886, 0.4217], ["Ru", "2i", 0.1372, 0.32, 0.0571], ["Ru", "2i", 0.3683, 0.0269, 0.2343], ["Al", "2i", 0.048, 0.643, 0.2681], ["Al", "2i", 0.4219, 0.6749, 0.0592], ["Si", "2i", 0.1891, 0.9771, 0.8884], ["Si", "2i", 0.2657, 0.0253, 0.5227], ["Si", "2i", 0.4589, 0.5848, 0.6484]], "relaxed_in": "r²SCAN", "starting_structure": "a guess, made by putting other elements into another crystal's structure, and relaxing or resizing it with learned potentials"}, "values": {"host_band_gap_eV": 0.6, "p_type_limit_above_valence_band_eV": -0.28, "n_type_limit_below_conduction_band_eV": 0.21, "growth_for_these_limits": "the best for each doping"}, "ground_state": {"method": "r²SCAN", "program": "our DFT code", "energy_above_hull_meV_per_atom": 0, "magnetic_order": "none"}, "notes_on_the_results": {"notes": ["The limits are from vacancies of Ru, Al and Si; the vacancy of a whole Si₂ ion; interstitial Ru, Al and Si; the antisites Si on Ru, Si on Al, Ru on Si, Al on Ru, Ru on Al and Al on Si. Net charges are in brackets, with any spin. With its electrons paired, each is taken at its usual charges, or, if it has none, at growing charges of both signs, up to one that is too great for it, and beyond 4 only as far as its ions' full charges lead. Unpaired electrons are tried where one of those states has a level for them. A listed state needn't be the defect's stable one anywhere in the gap, and at a high charge may include carriers that the host traps beside it. No molecular ion was calculated as an interstitial. The supercell has 80 atoms, and its images lie 10.5 Å apart. There, at one mean-value k-point, away from Γ, VASP relaxed 150 defect structures with PBEsol, and then, with r²SCAN, each defect's best at each charge that it held. A relaxation stops, often at its first step in the second functional, once it is predicted to gain under 4 meV more in the first or 8 meV in the second, and that gain is counted. One that runs out of steps may have up to 50 meV left. The size correction (after Kumagai and Oba) uses a static permittivity of 35 to 43 by axis, from our DFT code's perturbation theory with r²SCAN. That functional gives this crystal a direct gap of only 0.19 eV, so the permittivity is a rough one, from a coarse k-mesh that avoids the points of high symmetry.", "Aligned by the mean electrostatic potential, HSE06's valence-band top lies 0.27 eV below r²SCAN's, and its conduction-band bottom 0.13 eV above r²SCAN's, whose gap is 0.21 eV with the supercell's settings. The chemical potentials are bounded by the crystal's competing phases, calculated in our DFT code with r²SCAN at 0 K. Any lower form of its own formula is ignored.", "p-type limit: −0.28 eV, counted from the valence-band top into the gap, and so inside the band. Only with the Fermi level there would Si on Al (+) cost nothing. By HSE06's edges that is too near the edge to tell whether p-type doping is hindered. This is in the growth that favours p-type doping most, with chemical potentials, counted from the elements at 0 K, of −0.95 eV for Ru, −0.68 eV for Al and −0.47 eV for Si, in equilibrium with solid RuAl₂ from the Materials Project and solid Ru₂AlSi from OQMD. The limit depends on how stable solid Ru₂AlSi really is, for which only a predicted structure was used.", "In that growth, with the Fermi level at the valence-band top, the formation energies, in the order in which the donors would pin it, are 0.28 eV for Si on Al (+), 3.27 eV for interstitial Si (4+), 2.93 eV for interstitial Al (3+), 4.56 eV for Si on Ru (4+), 3.54 eV for interstitial Si (3+, spin 1/2), 2.66 eV for interstitial Ru (2+), 4.06 eV for Si on Ru (3+, spin 1/2), 3.12 eV for Al on Ru (2+, spin 1/2), 3.57 eV for Si on Ru (2+), 3.61 eV for interstitial Si (2+), 2.60 eV for interstitial Ru (+, spin 1/2), 5.39 eV for Ru on Si (2+), 2.84 eV for Al on Ru (+), 3.72 eV for Si on Ru (+, spin 1/2) and 4.32 eV for Ru on Si (+, spin 1/2). Where a defect costs more at a greater charge, by these energies it never takes that charge with the Fermi level in the gap. Si on Al (+) has 4 Ru at 2.41 to 2.48 Å, 2 Si at 2.57 to 2.88 Å and 3 Al at 2.62 to 2.93 Å, where Al had 4 Ru at 2.49 to 2.57 Å, 2 Si at 2.55 to 2.86 Å and 3 Al at 2.62 to 2.94 Å.", "n-type limit: 0.21 eV, counted from the conduction-band bottom into the gap. With the Fermi level there, Al on Si (−) costs nothing. This gap is too narrow, beside the method's error, to tell whether n-type doping is hindered. This is in the growth that favours n-type doping most, with chemical potentials, counted from the elements at 0 K, of −1.14 eV for Ru, −0.69 eV for Al and −0.28 eV for Si, in equilibrium with solid Ru₂Si₃ from the Materials Project and solid RuSi₂ from the Materials Project.", "In that growth, with the Fermi level at the conduction-band bottom, the formation energies, in the order in which the acceptors would pin it, are −0.21 eV for Al on Si (−), −0.39 eV for the Si vacancy (4−), 0.23 eV for the Al vacancy (3−), 1.89 eV for Ru on Si (5−, spin 1/2), 1.91 eV for Ru on Si (4−), 1.03 eV for the Ru vacancy (2−), 2.09 eV for Ru on Si (3−, spin 1/2), 1.92 eV for Ru on Al (2−, spin 1/2), 2.36 eV for Ru on Si (2−), 5.58 eV for interstitial Si (4−), 1.75 eV for the Ru vacancy (−, spin 1/2), 5.26 eV for interstitial Si (3−, spin 1/2), 3.87 eV for Si on Ru (2−), 2.36 eV for Ru on Al (−), 5.02 eV for interstitial Si (2−) and 5.08 eV for interstitial Si (−, spin 1/2). Where a defect costs more at a greater charge, by these energies it never takes that charge with the Fermi level in the gap. Al on Si (−) has 5 Ru at 2.48 to 2.70 Å, 1 Si at 2.54 Å and 2 Al at 2.88 to 2.99 Å, where Si had 5 Ru at 2.41 to 2.63 Å, 1 Si at 2.52 Å and 2 Al at 2.92 to 3.01 Å.", "The Si vacancy (4+), the Si vacancy (2+), the Si vacancy (3+), the Si vacancy (+), the Si₂ vacancy (8+), the Si₂ vacancy (6+), the Si₂ vacancy (4+), the Si₂ vacancy (2+), the Si₂ vacancy (7+), the Si₂ vacancy (5+), the Si₂ vacancy (3+), the Si₂ vacancy (+), Ru on Si (4+), Ru on Si (3+) and the Si vacancy (2−) are left out, since each doesn't hold that charge here, and takes electrons from the valence band or from distant atoms. Interstitial Si (+), Si on Ru (4−), Si on Ru (−) and Si on Ru (3−) are left out, since each doesn't hold that charge here, and gives electrons to the conduction band or to distant atoms. Whether a defect holds a charge was tested only in PBEsol or r²SCAN, so a state that is left out might be held with the Fermi level between r²SCAN's band edge and HSE06's. The p-type limit lies beyond r²SCAN's own band edge, so such a state could pin the Fermi level sooner. A hole or an electron in a wide orbital that is made of a band's own states is taken to move with that band's edge from r²SCAN to HSE06. The formation energies above include that change, which is 0.13 eV for interstitial Si (3+, spin 1/2), 0.53 eV for Si on Ru (4+), 0.27 eV for Si on Ru (3+, spin 1/2), 1.06 eV for Ru on Si (2+), 0.27 eV for Ru on Si (+, spin 1/2), 0.27 eV for Al on Ru (2+, spin 1/2), 0.27 eV for the Ru vacancy (−, spin 1/2), 0.26 eV for interstitial Si (2−), 0.53 eV for interstitial Si (4−), 0.26 eV for interstitial Si (−, spin 1/2), 0.39 eV for interstitial Si (3−, spin 1/2) and 0.26 eV for Si on Ru (2−)."]}, "run_times": {"this_property": ["Our DFT code, r²SCAN single point (16 atoms, 45 k-points): 10 s on 4 vCPUs (AMD EPYC).", "Our DFT code, HSE06 single point with band energies, 2 runs (16 atoms, 72 k-points): 4.1 min (bands at 5 k-points) and 4.9 min (bands at 7 k-points) on 16 vCPUs (AMD EPYC).", "Our DFT code, r²SCAN single point with band energies (16 atoms, 96 k-points, bands at 4 k-points): 7 s on 16 vCPUs (AMD EPYC).", "Our DFT code, r²SCAN DFPT permittivity and Born charges with their ground state (16 atoms, 45 k-points): 2.4 min on 16 vCPUs (AMD EPYC).", "Our DFT code, r²SCAN DFPT Γ-point phonons with their ground state (16 atoms, 45 k-points): 44 s on 16 vCPUs (AMD EPYC).", "pydefect, finite-size charge corrections, 185 runs: 2 to 4 s each on 4 vCPUs, summing to 8.4 min.", "Its runs, timed or not, include those on the perfect crystal, and any on an element, but not those behind its hull of competing phases."]}}